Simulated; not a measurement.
{"material": "Zr₂Ni on AlGaAs₂(001)", "family": "metallic compounds on III–V and II–VI semiconductors", "design": {"semiconductor": "AlGaAs2", "face": "(001)", "contact": "Zr2Ni"}, "name": "Zr₂Ni on AlGaAs₂(001)", "semiconductor": "AlGaAs2", "semiconductor_face": "(001)", "contact": "Zr2Ni", "contact_structure": "relaxed from COD 1539772", "contact_space_group": "I4/mcm", "spin": "none, so any magnetic order is left out", "terminating_element": null, "segregated_element": null, "method": "Periodic cells of alternating semiconductor and contact, each with two interfaces and its own orientation of the contact, which takes the strain. The learned potential PET-MAD chose each cell's endings and arrangement. Our DFT code then relaxed all but the semiconductor's middle in r²SCAN (PAW, 480 eV). A barrier joins r²SCAN's Fermi level to the bulk's HSE06 band edges through the electrostatic potential in that middle, with spin–orbit coupling in the valence edge. It and the interface energy are means of the cell's two interfaces. The interface energy is against the bulk semiconductor and the strained contact, whose strain energy is the learned potential's, at the chemical potentials given, which are in the middle of any range that is left free, and against the pure element for any added atoms. That with no reservoir has each cell at the potentials that favour it least, of those that the two crystals allow with the difference between the two mixed elements held as given. A relaxation has settled once its forces are under 0.12 eV/Å and the next step promises under 0.03 eV, or once they are under 0.35 eV/Å and two steps have gained under 0.03 eV.", "check_against_measurements": {"summary": "This method failed its comparison with measurements on such contacts. Against 47 published barriers of cleanly laid contacts on III–V crystals, nearly all pure metals and two on an antimony-covered face, it was 0.30 eV off (root mean square), and 0.19 eV too low on average. The difference between two contacts on one crystal was 0.22 eV off, which is worse than the 0.17 eV of predicting none, though the difference between two semiconductors under one metal did beat that. These compounds, the ordered alloys and interface energies are unchecked. So these values are this method's, and aren't known to be a real contact's.", "properties": {}}, "notes": ["arsenic's chemical potential is against its layers as r²SCAN relaxed them, which lie much further apart than in grey arsenic", "every interface is clean and at 0 K; the search lets the outer 3 to 4 Å of each crystal mix, which for a reactive metal can take up most or all of the contact, as that may be only 11 Å thick", "the search is short and can miss the lowest arrangement, and the barriers have no image lowering or band bending", "the k-mesh is shifted to leave out the zone's centre, so states at a band's very edge aren't sampled; a negative barrier means that the Fermi level lies in the band, and its size is rough", "VASP supplied the band edges' small steps from the k-mesh to the true extrema, and the spin–orbit shift", "the two mixed elements' chemical potentials differ as the energies of formation of AlAs and GaAs do, or as nearly as the contact allows", "AlGaAs₂ is an ordered crystal, which stands for the alloy with equal parts", "a parent compound's calculated gap is 0.2 to 0.4 eV too narrow, so this crystal's is probably narrower than the real alloy's"], "caution": "Some of these results are doubtful; see the notes after them.", "electron_barrier_eV": 0.83, "hole_barrier_eV": 0.91, "hse06_band_gap_eV": 1.74, "interface_energy_J_per_m2": -0.32, "interface_energy_with_no_reservoir_J_per_m2": -0.02, "values_are": "means over the cells", "cells_without_a_result": 0, "barrier_standard_error_eV": 0.18, "barrier_standard_error_is": "from the difference between a cell's two interfaces", "chemical_potentials_against_the_elements_eV": {"Al": -0.79, "Ga": -0.45, "As": -0.45, "Zr": -0.23, "Ni": -0.47}, "cells": [{"contact_face": "(001)", "contact_strains_percent": [-1.9, -1.9], "area_angstrom2": 80.6, "formula": "Al20As45Ga20Ni20Zr39", "electron_barrier_eV": 0.92, "hole_barrier_eV": 0.82, "interface_energy_J_per_m2": -0.17, "rough_electron_barriers_at_the_semiconductors_upper_and_lower_faces_from_the_field_in_its_middle_eV": [0.78, 1.05], "depth_of_the_deepest_atom_whose_bonding_differs_from_the_bulks_angstrom": 4.2, "k_mesh": [4, 4, 1], "largest_force_eV_per_angstrom": 0.044, "relaxation_settled": true, "thickest_mixed_layer_angstrom": 2.3, "contact_atoms": 59, "contact_atoms_over_3.6_angstrom_from_the_semiconductors": 27, "structure_from_the_learned_potential": {"lattice_angstrom": [[4.015, 8.029, 0.0], [-8.029, 4.015, 0.0], [-1.104, 2.137, 36.512]], "species": ["Zr", "Zr", "Zr", "Zr", "Zr", "Zr", "Zr", "Zr", "Ni", "Ni", "Ni", "Ni", "As", "As", "As", "As", "Zr", "Zr", "Zr", "Zr", "As", "Ni", "Al", "Zr", "Al", "Al", "As", "As", "Al", "As", "As", "As", "Al", "Ga", "Ga", "Ga", "Ga", "Ga", "As", "As", "As", "As", "As", "Al", "Al", "Al", "Al", "Al", "As", "As", "As", "As", "As", "Ga", "Ga", "Ga", "Ga", "Ga", "As", "As", "As", "As", "As", "Al", "Al", "Al", "Al", "Al", "As", "As", "As", "As", "As", "Ga", "Ga", "Ga", "Ga", "Ga", "As", "As", "As", "As", "As", "Al", "Al", "Al", "Al", "Al", "As", "As", "As", "As", "As", "Ga", "Ga", "Ga", "Ga", "Ga", "Zr", "Zr", "As", "As", "As", "Ni", "As", "As", "Ni", "Ni", "Zr", "Zr", "Zr", "Zr", "Zr", "Zr", "Zr", "Zr", "Ni", "Ni", "Ni", "Ni", "Zr", "Zr", "Zr", "Zr", "Zr", "Zr", "Zr", "Zr", "Ni", "Ni", "Ni", "Ni", "Zr", "Zr", "Zr", "Zr", "Zr", "Zr", "Zr", "Zr", "Ni", "Ni", "Ni", "Ni"], "cartesian_positions_angstrom": [[-1.595, 6.42, -14.577], [-4.291, 4.512, -14.598], [-1.623, 9.81, -14.524], [0.261, 3.812, -14.522], [-4.29, 7.868, -14.494], [-7.74, 4.473, -14.463], [-2.367, 1.842, -14.406], [1.818, 6.472, -14.234], [-6.056, 6.159, -13.382], [-2.062, 4.173, -13.303], [0.03, 8.091, -13.188], [-3.715, 10.186, -12.969], [-5.97, 3.883, -12.483], [-2.259, 8.044, -12.425], [1.941, 4.343, -12.39], [2.315, 8.28, -12.118], [-4.11, 6.09, -11.646], [-0.349, 5.829, -11.58], [-0.099, 10.116, -11.516], [-0.148, 2.553, -11.473], [-2.392, 4.09, -11.024], [2.625, 6.124, -10.997], [-3.459, 8.63, -10.129], [-7.39, 3.821, -10.161], [1.28, 4.482, -9.678], [1.049, 7.573, -9.65], [-5.93, 6.121, -9.571], [-1.631, 10.106, -9.282], [-3.344, 6.085, -8.843], [-0.787, 1.984, -8.69], [-0.691, 5.95, -8.576], [2.98, 6.142, -8.579], [-3.307, 1.947, -8.527], [-3.912, 4.121, -7.192], [-4.027, 7.9, -7.169], [-0.111, 3.911, -7.089], [-0.046, 0.127, -7.101], [-0.027, 8.008, -7.069], [-5.975, 4.032, -5.767], [1.977, 3.993, -5.73], [1.998, 8.007, -5.634], [-2.031, 4.015, -5.595], [-2.04, 8.059, -5.664], [-2.007, 10.037, -4.256], [-6.022, 6.022, -4.256], [2.007, 6.022, -4.256], [-2.007, 2.007, -4.256], [-2.007, 6.022, -4.256], [0.0, 10.037, -2.844], [-4.015, 6.022, -2.844], [-4.015, 10.037, -2.844], [0.0, 2.007, -2.844], [0.0, 6.022, -2.844], [-4.015, 4.015, -1.422], [-4.015, 8.029, -1.422], [0.0, 0.0, -1.422], [0.0, 4.015, -1.422], [0.0, 8.029, -1.422], [-6.022, 4.015, 0.0], [2.007, 4.015, 0.0], [2.007, 8.029, 0.0], [-2.007, 4.015, 0.0], [-2.007, 8.029, 0.0], [-2.007, 10.037, 1.411], [-6.022, 6.022, 1.411], [2.007, 6.022, 1.411], [-2.007, 2.007, 1.411], [-2.007, 6.022, 1.411], [0.0, 10.037, 2.822], [-4.015, 6.022, 2.822], [-4.015, 10.037, 2.822], [0.0, 2.007, 2.822], [0.0, 6.022, 2.822], [-4.015, 4.015, 4.245], [-4.015, 8.029, 4.245], [0.0, 0.0, 4.245], [0.0, 4.015, 4.245], [0.0, 8.029, 4.245], [-6.019, 3.961, 5.68], [2.007, 3.992, 5.666], [1.994, 8.071, 5.705], [-2.003, 4.031, 5.648], [-1.998, 8.001, 5.69], [-1.936, 5.991, 7.087], [2.048, 6.013, 7.044], [-6.012, 5.973, 7.057], [-2.005, 9.983, 7.12], [-2.024, 2.099, 7.113], [-3.963, 6.083, 8.439], [0.02, 2.048, 8.479], [-4.043, 10.027, 8.513], [-4.038, 2.148, 8.561], [0.064, 5.902, 8.601], [0.96, 8.094, 9.453], [3.438, 8.065, 9.744], [-4.59, 8.011, 9.86], [0.885, 3.81, 9.95], [-4.39, 5.117, 10.62], [-0.875, 10.271, 11.146], [-0.919, 6.084, 11.214], [-6.827, 4.337, 11.605], [-2.898, 8.477, 11.692], [-2.611, 3.813, 11.754], [-5.788, 6.596, 11.792], [0.656, 8.177, 11.94], [0.8, 4.341, 12.476], [-3.181, 6.231, 12.562], [2.98, 8.217, 12.582], [-4.767, 4.556, 13.714], [-3.274, 10.622, 13.751], [-4.757, 7.963, 13.814], [0.497, 1.939, 13.841], [-2.8, 1.951, 13.888], [1.377, 6.57, 13.954], [-1.371, 7.952, 13.926], [-1.445, 4.654, 14.084], [2.975, 8.264, 15.229], [-3.159, 6.297, 15.234], [-1.074, 10.284, 15.326], [0.963, 4.268, 15.408], [-6.767, 3.935, 16.542], [-0.7, 5.995, 16.632], [-0.803, 2.594, 16.584], [-2.747, 8.611, 16.568], [2.692, 5.922, 16.608], [-3.442, 3.931, 16.568], [0.624, 8.589, 16.599], [-5.47, 6.562, 16.534], [-1.057, 10.289, 17.977], [0.933, 4.259, 17.974], [2.957, 8.289, 17.967], [-3.111, 6.261, 17.934], [-2.758, 1.913, 19.383], [-4.732, 7.997, 19.249], [-4.796, 4.593, 19.307], [1.274, 6.624, 19.326], [-1.359, 7.924, 19.263], [0.599, 1.921, 19.319], [-3.396, 10.603, 19.305], [-1.44, 4.557, 19.29], [2.936, 8.293, 20.716], [-3.097, 6.257, 20.577], [-1.019, 10.249, 20.685], [0.904, 4.285, 20.6]]}, "structure_relaxed_in_r2scan": {"lattice_angstrom": [[4.015, 8.029, 0.0], [-8.029, 4.015, 0.0], [-1.085, 2.12, 36.428]], "species": ["Zr", "Zr", "Zr", "Zr", "Zr", "Zr", "Zr", "Zr", "Ni", "Ni", "Ni", "Ni", "As", "As", "As", "As", "Zr", "Zr", "Zr", "Zr", "As", "Ni", "Al", "Zr", "Al", "Al", "As", "As", "Al", "As", "As", "As", "Al", "Ga", "Ga", "Ga", "Ga", "Ga", "As", "As", "As", "As", "As", "Al", "Al", "Al", "Al", "Al", "As", "As", "As", "As", "As", "Ga", "Ga", "Ga", "Ga", "Ga", "As", "As", "As", "As", "As", "Al", "Al", "Al", "Al", "Al", "As", "As", "As", "As", "As", "Ga", "Ga", "Ga", "Ga", "Ga", "As", "As", "As", "As", "As", "Al", "Al", "Al", "Al", "Al", "As", "As", "As", "As", "As", "Ga", "Ga", "Ga", "Ga", "Ga", "Zr", "Zr", "As", "As", "As", "Ni", "As", "As", "Ni", "Ni", "Zr", "Zr", "Zr", "Zr", "Zr", "Zr", "Zr", "Zr", "Ni", "Ni", "Ni", "Ni", "Zr", "Zr", "Zr", "Zr", "Zr", "Zr", "Zr", "Zr", "Ni", "Ni", "Ni", "Ni", "Zr", "Zr", "Zr", "Zr", "Zr", "Zr", "Zr", "Zr", "Ni", "Ni", "Ni", "Ni"], "cartesian_positions_angstrom": [[-1.627, 6.436, -14.549], [-4.297, 4.52, -14.57], [-1.627, 9.819, -14.489], [0.242, 3.824, -14.485], [-4.297, 7.877, -14.481], [-7.724, 4.488, -14.446], [-2.359, 1.856, -14.384], [1.771, 6.485, -14.292], [-6.062, 6.174, -13.337], [-2.089, 4.178, -13.234], [0.034, 8.078, -13.155], [-3.834, 10.194, -13.009], [-5.942, 3.879, -12.497], [-2.247, 8.062, -12.412], [1.916, 4.378, -12.396], [2.35, 8.285, -12.169], [-4.079, 6.136, -11.654], [-0.366, 5.82, -11.602], [-0.08, 10.145, -11.539], [-0.222, 2.534, -11.477], [-2.422, 4.115, -10.947], [2.637, 6.122, -10.98], [-3.404, 8.638, -10.074], [-7.366, 3.807, -10.211], [1.282, 4.456, -9.681], [1.072, 7.588, -9.697], [-5.917, 6.114, -9.56], [-1.612, 10.154, -9.266], [-3.331, 6.041, -8.856], [-0.74, 2.002, -8.657], [-0.668, 5.952, -8.577], [2.977, 6.107, -8.579], [-3.251, 1.948, -8.585], [-3.926, 4.109, -7.214], [-4.017, 7.853, -7.177], [-0.112, 3.932, -7.062], [-0.058, 0.13, -7.083], [-0.019, 8.039, -7.105], [-5.981, 4.027, -5.763], [1.992, 3.999, -5.726], [1.987, 8.0, -5.63], [-2.048, 4.015, -5.591], [-2.031, 8.054, -5.67], [-2.007, 10.037, -4.256], [-6.022, 6.022, -4.256], [2.007, 6.022, -4.256], [-2.007, 2.007, -4.256], [-2.007, 6.022, -4.256], [0.0, 10.037, -2.844], [-4.015, 6.022, -2.844], [-4.015, 10.037, -2.844], [0.0, 2.007, -2.844], [0.0, 6.022, -2.844], [-4.015, 4.015, -1.422], [-4.015, 8.029, -1.422], [0.0, 0.0, -1.422], [0.0, 4.015, -1.422], [0.0, 8.029, -1.422], [-6.022, 4.015, 0.0], [2.007, 4.015, 0.0], [2.007, 8.029, 0.0], [-2.007, 4.015, 0.0], [-2.007, 8.029, 0.0], [-2.007, 10.037, 1.411], [-6.022, 6.022, 1.411], [2.007, 6.022, 1.411], [-2.007, 2.007, 1.411], [-2.007, 6.022, 1.411], [0.0, 10.037, 2.822], [-4.015, 6.022, 2.822], [-4.015, 10.037, 2.822], [0.0, 2.007, 2.822], [0.0, 6.022, 2.822], [-4.015, 4.015, 4.245], [-4.015, 8.029, 4.245], [0.0, 0.0, 4.245], [0.0, 4.015, 4.245], [0.0, 8.029, 4.245], [-6.022, 3.98, 5.668], [2.003, 3.989, 5.665], [1.992, 8.081, 5.694], [-2.004, 4.04, 5.648], [-1.999, 8.015, 5.682], [-1.968, 6.006, 7.096], [2.037, 6.021, 7.041], [-6.025, 5.973, 7.087], [-2.023, 10.006, 7.11], [-2.011, 2.102, 7.119], [-3.978, 6.108, 8.465], [0.011, 2.045, 8.518], [-4.05, 10.084, 8.504], [-4.051, 2.192, 8.533], [0.04, 5.912, 8.576], [0.911, 8.099, 9.401], [3.38, 8.07, 9.814], [-4.57, 8.079, 9.849], [0.869, 3.854, 9.937], [-4.314, 5.094, 10.646], [-0.872, 10.285, 11.094], [-0.948, 6.037, 11.241], [-6.745, 4.304, 11.621], [-2.92, 8.555, 11.73], [-2.574, 3.722, 11.772], [-5.786, 6.571, 11.726], [0.638, 8.177, 11.902], [0.823, 4.348, 12.422], [-3.185, 6.254, 12.541], [2.994, 8.217, 12.394], [-4.743, 4.578, 13.74], [-3.278, 10.62, 13.763], [-4.766, 7.962, 13.819], [0.493, 1.924, 13.785], [-2.808, 1.93, 13.876], [1.386, 6.582, 13.906], [-1.371, 7.902, 13.941], [-1.407, 4.621, 14.069], [2.987, 8.253, 15.224], [-3.139, 6.293, 15.22], [-1.066, 10.274, 15.327], [0.984, 4.275, 15.408], [-6.741, 3.936, 16.527], [-0.705, 5.95, 16.634], [-0.769, 2.562, 16.559], [-2.738, 8.593, 16.563], [2.684, 5.933, 16.579], [-3.42, 3.918, 16.554], [0.606, 8.568, 16.592], [-5.459, 6.565, 16.513], [-1.054, 10.29, 17.947], [0.932, 4.25, 17.964], [2.965, 8.278, 17.933], [-3.104, 6.252, 17.916], [-2.735, 1.921, 19.304], [-4.742, 7.996, 19.214], [-4.771, 4.601, 19.265], [1.272, 6.626, 19.281], [-1.356, 7.931, 19.251], [0.609, 1.906, 19.264], [-3.395, 10.608, 19.248], [-1.42, 4.558, 19.271], [2.953, 8.288, 20.631], [-3.098, 6.259, 20.547], [-1.011, 10.255, 20.609], [0.913, 4.284, 20.558]]}}, {"contact_face": "(101)", "contact_strains_percent": [-3.6, -6.9], "area_angstrom2": 96.7, "formula": "Al24As54Ga24Ni20Zr47", "electron_barrier_eV": 0.74, "hole_barrier_eV": 1.0, "interface_energy_J_per_m2": -0.48, "rough_electron_barriers_at_the_semiconductors_upper_and_lower_faces_from_the_field_in_its_middle_eV": [1.07, 0.42], "k_mesh": [4, 2, 1], "largest_force_eV_per_angstrom": 0.113, "relaxation_settled": true, "thickest_mixed_layer_angstrom": 2.6, "contact_atoms": 67, "contact_atoms_over_3.6_angstrom_from_the_semiconductors": 29, "structure_from_the_learned_potential": {"lattice_angstrom": [[8.029, 0.0, 0.0], [0.0, 12.044, 0.0], [1.061, -5.324, 36.216]], "species": ["Zr", "Zr", "Zr", "Zr", "Ni", "Ni", "Ni", "Zr", "Ni", "Zr", "Zr", "Zr", "Ni", "As", "As", "Zr", "Zr", "Ni", "Ni", "Zr", "Zr", "Zr", "Zr", "Zr", "As", "As", "As", "As", "Zr", "Al", "Al", "Al", "Al", "Al", "Al", "As", "As", "As", "As", "As", "As", "Ga", "Ga", "Ga", "Ga", "Ga", "Ga", "As", "As", "As", "As", "As", "As", "Al", "Al", "Al", "Al", "Al", "Al", "As", "As", "As", "As", "As", "As", "Ga", "Ga", "Ga", "Ga", "Ga", "Ga", "As", "As", "As", "As", "As", "As", "Al", "Al", "Al", "Al", "Al", "Al", "As", "As", "As", "As", "As", "As", "Ga", "Ga", "Ga", "Ga", "Ga", "Ga", "As", "As", "As", "As", "As", "As", "Al", "Al", "Al", "Al", "Al", "Al", "As", "As", "As", "As", "As", "As", "Ga", "Ga", "Ga", "Ga", "Ga", "Ga", "Zr", "As", "As", "Zr", "Zr", "Zr", "Zr", "As", "As", "Ni", "Zr", "Zr", "As", "As", "Zr", "Zr", "Ni", "Zr", "Zr", "Ni", "Ni", "Ni", "Zr", "Zr", "Zr", "Zr", "Zr", "Zr", "Zr", "Zr", "Ni", "Ni", "Ni", "Ni", "Zr", "Zr", "Zr", "Zr", "Zr", "Zr", "Zr", "Zr", "Ni", "Ni", "Ni", "Ni", "Zr", "Zr", "Zr", "Zr"], "cartesian_positions_angstrom": [[3.025, 3.15, -15.411], [3.017, 9.113, -15.34], [7.136, 0.028, -15.197], [7.296, 6.252, -15.095], [4.546, 1.12, -14.853], [0.462, 4.003, -14.797], [4.868, 6.506, -14.433], [2.312, 6.126, -14.675], [0.636, 9.968, -14.696], [6.185, 8.987, -14.422], [2.147, 0.19, -14.408], [5.82, 3.671, -14.165], [2.369, 3.878, -13.175], [6.0, 1.13, -13.056], [3.71, 8.089, -13.03], [4.601, 10.934, -12.672], [0.898, 8.005, -12.56], [6.22, 6.916, -12.398], [2.184, 10.111, -12.573], [0.406, 2.24, -12.584], [0.127, 5.211, -12.304], [7.798, 11.246, -12.172], [3.925, 5.506, -11.923], [3.884, 2.228, -11.856], [6.486, 9.049, -11.569], [2.198, 0.208, -11.538], [6.113, 3.716, -11.271], [1.956, 3.932, -10.799], [4.123, 8.226, -10.419], [6.451, 1.244, -10.377], [6.214, 6.087, -10.131], [1.706, 9.693, -10.182], [1.734, 6.615, -10.094], [6.047, 10.658, -9.729], [2.008, 1.832, -9.538], [3.994, 6.048, -8.737], [4.261, 1.935, -8.663], [3.867, 10.162, -8.586], [8.011, 6.044, -8.466], [7.921, 1.918, -8.428], [8.031, 10.08, -8.431], [4.037, 3.97, -7.209], [4.01, 8.07, -7.14], [8.026, 3.998, -7.102], [4.03, 0.086, -7.062], [7.978, 8.04, -7.06], [0.043, 12.035, -6.989], [6.03, -0.017, -5.65], [6.006, 4.028, -5.708], [5.981, 8.035, -5.678], [2.05, 0.007, -5.634], [2.04, 4.014, -5.733], [2.002, 8.027, -5.709], [6.022, 10.037, -4.256], [6.022, 2.007, -4.256], [6.022, 6.022, -4.256], [2.007, 10.037, -4.256], [2.007, 2.007, -4.256], [2.007, 6.022, -4.256], [0.0, 10.037, -2.844], [0.0, 2.007, -2.844], [0.0, 6.022, -2.844], [4.015, 10.037, -2.844], [4.015, 2.007, -2.844], [4.015, 6.022, -2.844], [0.0, 0.0, -1.422], [8.029, 4.015, -1.422], [8.029, 8.029, -1.422], [4.015, 12.044, -1.422], [4.015, 4.015, -1.422], [4.015, 8.029, -1.422], [6.022, 0.0, 0.0], [6.022, 4.015, 0.0], [6.022, 8.029, 0.0], [2.007, 0.0, 0.0], [2.007, 4.015, 0.0], [2.007, 8.029, 0.0], [6.022, 10.037, 1.411], [6.022, 2.007, 1.411], [6.022, 6.022, 1.411], [2.007, 10.037, 1.411], [2.007, 2.007, 1.411], [2.007, 6.022, 1.411], [0.0, 10.037, 2.822], [0.0, 2.007, 2.822], [0.0, 6.022, 2.822], [4.015, 10.037, 2.822], [4.015, 2.007, 2.822], [4.015, 6.022, 2.822], [0.0, 0.0, 4.245], [8.029, 4.015, 4.245], [8.029, 8.029, 4.245], [4.015, 12.044, 4.245], [4.015, 4.015, 4.245], [4.015, 8.029, 4.245], [6.024, -0.023, 5.611], [6.025, 4.046, 5.687], [5.992, 8.02, 5.693], [2.031, 0.001, 5.703], [2.001, 4.084, 5.697], [2.017, 7.945, 5.672], [6.111, 1.964, 6.976], [2.098, 9.942, 7.016], [5.936, 10.064, 7.049], [2.104, 2.085, 7.066], [5.965, 6.041, 7.163], [1.886, 6.03, 7.244], [0.02, 10.038, 8.265], [0.059, 2.092, 8.414], [4.17, 1.907, 8.403], [7.876, 6.186, 8.712], [3.93, 5.856, 8.67], [4.008, 9.929, 8.61], [0.611, 12.02, 9.441], [4.926, 3.764, 9.844], [3.304, -0.015, 9.816], [7.498, 8.459, 9.977], [4.422, 7.844, 10.019], [7.471, 3.308, 10.504], [6.95, 6.091, 11.279], [7.13, 11.655, 11.519], [3.057, 3.021, 11.58], [3.794, 5.616, 11.924], [5.539, 9.427, 11.98], [1.545, 0.839, 11.959], [4.788, 0.881, 12.276], [3.09, 10.634, 12.415], [1.341, 6.756, 12.658], [7.238, 1.874, 12.644], [0.613, 9.438, 12.645], [0.886, 4.012, 12.859], [6.014, 4.015, 12.911], [5.168, 7.104, 13.683], [7.199, 11.809, 14.313], [3.411, 2.827, 14.336], [4.668, 11.108, 14.296], [3.298, 8.813, 14.445], [7.451, 6.02, 14.608], [0.88, 1.855, 14.627], [0.912, 8.11, 14.973], [4.975, 4.947, 14.888], [2.259, 11.778, 14.906], [2.543, 5.865, 15.092], [6.42, 9.101, 15.122], [6.539, 2.784, 15.217], [0.928, 9.877, 16.784], [5.028, 6.956, 16.682], [0.979, 3.878, 16.532], [4.867, 0.697, 16.45], [2.457, 1.735, 16.744], [6.568, 10.783, 17.18], [2.551, 7.778, 17.021], [6.562, 4.827, 17.037], [0.007, 0.83, 17.226], [4.071, 9.884, 17.272], [0.073, 6.903, 17.442], [4.091, 3.868, 17.196], [2.486, 11.844, 18.772], [6.551, 8.912, 19.065], [2.541, 5.808, 18.884], [6.482, 2.795, 18.859], [3.975, 1.872, 18.812], [0.058, 10.979, 19.329], [4.108, 7.848, 19.156], [0.06, 4.826, 19.191], [1.623, 2.818, 19.382], [5.675, 12.016, 19.441], [1.622, 8.83, 19.542], [5.678, 5.8, 19.641]]}, "structure_relaxed_in_r2scan": {"lattice_angstrom": [[8.029, 0.0, 0.0], [0.0, 12.044, 0.0], [0.976, -5.431, 36.273]], "species": ["Zr", "Zr", "Zr", "Zr", "Ni", "Ni", "Ni", "Zr", "Ni", "Zr", "Zr", "Zr", "Ni", "As", "As", "Zr", "Zr", "Ni", "Ni", "Zr", "Zr", "Zr", "Zr", "Zr", "As", "As", "As", "As", "Zr", "Al", "Al", "Al", "Al", "Al", "Al", "As", "As", "As", "As", "As", "As", "Ga", "Ga", "Ga", "Ga", "Ga", "Ga", "As", "As", "As", "As", "As", "As", "Al", "Al", "Al", "Al", "Al", "Al", "As", "As", "As", "As", "As", "As", "Ga", "Ga", "Ga", "Ga", "Ga", "Ga", "As", "As", "As", "As", "As", "As", "Al", "Al", "Al", "Al", "Al", "Al", "As", "As", "As", "As", "As", "As", "Ga", "Ga", "Ga", "Ga", "Ga", "Ga", "As", "As", "As", "As", "As", "As", "Al", "Al", "Al", "Al", "Al", "Al", "As", "As", "As", "As", "As", "As", "Ga", "Ga", "Ga", "Ga", "Ga", "Ga", "Zr", "As", "As", "Zr", "Zr", "Zr", "Zr", "As", "As", "Ni", "Zr", "Zr", "As", "As", "Zr", "Zr", "Ni", "Zr", "Zr", "Ni", "Ni", "Ni", "Zr", "Zr", "Zr", "Zr", "Zr", "Zr", "Zr", "Zr", "Ni", "Ni", "Ni", "Ni", "Zr", "Zr", "Zr", "Zr", "Zr", "Zr", "Zr", "Zr", "Ni", "Ni", "Ni", "Ni", "Zr", "Zr", "Zr", "Zr"], "cartesian_positions_angstrom": [[3.01, 3.187, -15.452], [2.989, 9.149, -15.314], [7.147, 0.037, -15.17], [7.267, 6.227, -15.118], [4.541, 1.14, -14.902], [0.45, 3.979, -14.822], [4.848, 6.39, -14.39], [2.304, 6.106, -14.684], [0.558, 10.02, -14.729], [6.102, 8.978, -14.432], [2.156, 0.238, -14.395], [5.71, 3.725, -14.161], [2.372, 3.9, -13.217], [5.966, 1.137, -13.056], [3.678, 8.019, -13.052], [4.532, 10.95, -12.727], [0.843, 8.013, -12.723], [6.162, 6.923, -12.339], [2.146, 10.12, -12.597], [0.386, 2.269, -12.719], [0.098, 5.223, -12.304], [7.762, 11.244, -12.192], [3.855, 5.528, -11.873], [3.852, 2.211, -11.911], [6.405, 9.095, -11.608], [2.146, 0.224, -11.558], [6.076, 3.73, -11.261], [1.904, 3.912, -10.826], [4.118, 8.2, -10.409], [6.449, 1.296, -10.326], [6.172, 6.003, -10.067], [1.676, 9.656, -10.234], [1.661, 6.667, -10.178], [6.093, 10.687, -9.71], [2.012, 1.804, -9.586], [3.994, 6.029, -8.716], [4.268, 1.927, -8.67], [3.895, 10.163, -8.596], [8.025, 6.051, -8.478], [7.959, 1.922, -8.411], [8.065, 10.063, -8.418], [4.032, 3.943, -7.211], [4.023, 8.071, -7.161], [8.041, 4.004, -7.097], [4.035, 0.085, -7.072], [7.994, 8.034, -7.054], [0.054, 12.029, -6.979], [6.03, -0.019, -5.646], [6.008, 4.029, -5.71], [5.985, 8.033, -5.673], [2.062, 0.006, -5.627], [2.043, 4.012, -5.712], [2.021, 8.026, -5.705], [6.022, 10.037, -4.256], [6.022, 2.007, -4.256], [6.022, 6.022, -4.256], [2.007, 10.037, -4.256], [2.007, 2.007, -4.256], [2.007, 6.022, -4.256], [0.0, 10.037, -2.844], [0.0, 2.007, -2.844], [0.0, 6.022, -2.844], [4.015, 10.037, -2.844], [4.015, 2.007, -2.844], [4.015, 6.022, -2.844], [0.0, 0.0, -1.422], [8.029, 4.015, -1.422], [8.029, 8.029, -1.422], [4.015, 12.044, -1.422], [4.015, 4.015, -1.422], [4.015, 8.029, -1.422], [6.022, 0.0, 0.0], [6.022, 4.015, 0.0], [6.022, 8.029, 0.0], [2.007, 0.0, 0.0], [2.007, 4.015, 0.0], [2.007, 8.029, 0.0], [6.022, 10.037, 1.411], [6.022, 2.007, 1.411], [6.022, 6.022, 1.411], [2.007, 10.037, 1.411], [2.007, 2.007, 1.411], [2.007, 6.022, 1.411], [0.0, 10.037, 2.822], [0.0, 2.007, 2.822], [0.0, 6.022, 2.822], [4.015, 10.037, 2.822], [4.015, 2.007, 2.822], [4.015, 6.022, 2.822], [0.0, 0.0, 4.245], [8.029, 4.015, 4.245], [8.029, 8.029, 4.245], [4.015, 12.044, 4.245], [4.015, 4.015, 4.245], [4.015, 8.029, 4.245], [6.026, 0.002, 5.607], [6.037, 4.027, 5.667], [6.005, 8.044, 5.675], [2.046, 0.024, 5.703], [2.0, 4.065, 5.662], [2.029, 7.984, 5.652], [6.1, 1.969, 7.03], [2.149, 9.974, 7.038], [5.987, 10.093, 7.056], [2.129, 2.103, 7.107], [6.038, 6.04, 7.115], [1.921, 6.035, 7.163], [0.076, 10.059, 8.261], [0.074, 2.072, 8.437], [4.168, 1.96, 8.485], [7.972, 6.166, 8.634], [3.984, 5.832, 8.48], [4.074, 9.974, 8.637], [0.684, 12.012, 9.498], [4.911, 3.921, 9.885], [3.411, 0.037, 9.943], [7.489, 8.436, 9.904], [4.436, 7.666, 9.971], [7.52, 3.325, 10.491], [7.001, 6.036, 11.146], [7.119, 11.713, 11.55], [3.041, 3.128, 11.662], [3.904, 5.701, 12.281], [5.204, 9.852, 11.4], [1.493, 0.899, 12.028], [4.687, 0.89, 12.435], [2.818, 10.559, 12.518], [1.367, 6.775, 12.687], [7.165, 1.942, 12.642], [0.322, 9.358, 12.795], [0.834, 4.074, 12.891], [6.007, 4.088, 12.98], [5.756, 7.773, 12.987], [7.069, 11.864, 14.327], [3.339, 2.874, 14.42], [4.573, 10.999, 14.245], [3.339, 8.465, 14.175], [7.246, 6.148, 14.553], [0.868, 1.817, 14.66], [0.91, 8.061, 15.075], [4.894, 4.992, 14.985], [2.157, 11.664, 14.989], [2.406, 5.797, 15.186], [6.309, 9.149, 15.28], [6.519, 2.793, 15.218], [0.786, 9.819, 16.825], [4.944, 6.884, 16.794], [0.957, 3.816, 16.604], [4.79, 0.645, 16.4], [2.387, 1.646, 16.791], [6.439, 10.777, 17.262], [2.465, 7.648, 17.073], [6.537, 4.781, 17.067], [-0.086, 0.802, 17.253], [3.898, 9.756, 17.168], [-0.034, 6.878, 17.47], [4.037, 3.787, 17.261], [2.436, 11.762, 18.731], [6.44, 8.934, 19.09], [2.457, 5.729, 18.954], [6.422, 2.795, 18.887], [3.864, 1.831, 18.898], [0.001, 10.94, 19.366], [4.002, 7.818, 19.19], [-0.018, 4.808, 19.249], [1.493, 2.751, 19.468], [5.586, 12.006, 19.467], [1.516, 8.76, 19.563], [5.556, 5.762, 19.69]]}}], "notes_on_the_results": {"notes": ["in cells 1 and 2 the two interfaces together are rich in the semiconductor's anions, as the search could choose among a face's endings and add atoms; a real contact with fewer to draw on could have another barrier", "in all of its cells the two crystals have mixed, so the interface isn't abrupt: the barrier there is that of the mixed layer found, and not of the contact's own crystal and face, and the interface energy includes the heat of that reaction, as far as this thin cell and short search let it go", "the search could add or remove atoms at the chemical potentials given, as if from a reservoir, and the interface energy includes what that gained; had the two crystals been their only source, with pure elements left over or the alloy's proportions shifted, the same cells would give −0.02 J/m², or less if those elements reacted in turn", "along (001) this ordered alloy is a stack of pure planes, and the search tried only three of each face's four endings, so which parent compound's layer meets the contact, and a surplus of up to a plane, may come from that limit or from only a slight preference"]}, "run_times": ["structure search with the learned potential PET-MAD, 2 runs (144 to 169 atoms): 511 to 844 s each on 16 vCPUs (AMD EPYC, Intel Xeon).", "r²SCAN relaxation in our DFT code, 2 runs (144 to 169 atoms): 282 to 823 s each on 16 vCPUs (AMD EPYC).", "r²SCAN single point in our DFT code (144 atoms): 438 s on 60 vCPUs (AMD EPYC).", "r²SCAN single point in our DFT code (169 atoms): 191 s on 60 vCPUs (Intel Xeon)."]}